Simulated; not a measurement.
{"series": "Capture at the (-1/-2) level of Mn on a group-IV site, in several hosts", "what_changes": "the host", "about": "These values are gathered from the members' own records, and the series may have further members that aren't given here. A pair of members is compared in the methods that have both. The methods disagree on it if two put it in opposite orders, each by more than any stated margin, and it's otherwise too close to tell if one is within that margin. Signs are counted likewise. A percentage is null where the mean size is within the margin. Agreement between methods doesn't show that they're right.", "quantities": [{"quantity": "the level above the valence band, in eV", "methods_and_checks": ["DFT, in supercells of 120 to 224 sites, with the screened hybrid HSE06, r²SCAN with 1/ε∞ of exact exchange (DD-r²SCAN), the middle-range hybrid HISS and plain r²SCAN. Each has its own band edges and its own curves, along the line between the two charges' minima. A small v is a vacancy. HSE06's levels passed their lab check, missing 55 measured ones, mostly in Si, Ge and GaN, by 0.13 eV on average (10% of the gap), while HISS's and r²SCAN's failed it. HSE06's differences within a host missed by 0.14 eV, nearly their own mean size, its only three in oxides were about 0.4 eV too shallow, and no gate oxide or silicon nitride was checked."], "members": [{"member": "Mn_Ge in germanium", "HSE06": 0.38, "HISS": 0.45, "r²SCAN": 0.37}, {"member": "Mn_Si in SiGe, ordered as zinc blende (the real alloy is random)", "note": "Its own record has further notes.", "HSE06": 0.67, "HISS": 0.8, "r²SCAN": 0.63}, {"member": "Mn_Si in silicon", "note": "It's outside the gap in r²SCAN.", "HSE06": 0.99, "DD-r²SCAN": 1.03, "HISS": 1.15, "r²SCAN": 0.9}, {"member": "Mn_Si in 3C-SiC", "note": "It's outside the gap in r²SCAN.", "HSE06": 2.14, "DD-r²SCAN": 2.28, "HISS": 2.27, "r²SCAN": 1.97}, {"member": "Mn_Si in 4H-SiC", "note": "It lies on the hexagonal site of Si.", "HSE06": 2.09, "DD-r²SCAN": 2.24, "HISS": 2.21, "r²SCAN": 1.96}]}, {"quantity": "the mean of the two charges' relaxation energies, in eV", "methods_and_checks": ["DFT, in supercells of 120 to 224 sites, with the screened hybrid HSE06, r²SCAN with 1/ε∞ of exact exchange (DD-r²SCAN), the middle-range hybrid HISS and plain r²SCAN. Each has its own band edges and its own curves, along the line between the two charges' minima. A small v is a vacancy. These missed their lab check: 20 in HSE06, mostly in GaN, were too large by 0.17 eV on average (53% of their mean), as an offset and not a factor, though changes within a host were good to 28%."], "members": [{"member": "Mn_Ge in germanium"}, {"member": "Mn_Si in SiGe, ordered as zinc blende (the real alloy is random)", "note": "Its own record has further notes.", "HSE06": 0.09, "HISS": 0.12, "r²SCAN": 0.07}, {"member": "Mn_Si in silicon", "HSE06": 0.1, "DD-r²SCAN": 0.1, "HISS": 0.11, "r²SCAN": 0.09}, {"member": "Mn_Si in 3C-SiC", "HSE06": 0.35, "DD-r²SCAN": 0.34, "HISS": 0.36, "r²SCAN": 0.28}, {"member": "Mn_Si in 4H-SiC", "note": "It lies on the hexagonal site of Si.", "HSE06": 0.35, "DD-r²SCAN": 0.35, "HISS": 0.37, "r²SCAN": 0.32}]}, {"quantity": "the classical barrier to capturing an electron, in eV, where the level is in the gap and the curves give one under 2.5", "methods_and_checks": ["DFT, in supercells of 120 to 224 sites, with the screened hybrid HSE06, r²SCAN with 1/ε∞ of exact exchange (DD-r²SCAN), the middle-range hybrid HISS and plain r²SCAN. Each has its own band edges and its own curves, along the line between the two charges' minima. A small v is a vacancy. These missed their lab check: half of 16 in HSE06 were 0.12 to 2.3 eV where the measured activation energy is under 0.09, so a high one doesn't show that the real capture is slow."], "members": [{"member": "Mn_Ge in germanium", "r²SCAN": 0.01}, {"member": "Mn_Si in SiGe, ordered as zinc blende (the real alloy is random)", "note": "Its own record has further notes.", "r²SCAN": 0.02}, {"member": "Mn_Si in silicon", "HSE06": 0.01, "DD-r²SCAN": 0.0}, {"member": "Mn_Si in 3C-SiC", "DD-r²SCAN": 0.0, "HISS": 0.01}, {"member": "Mn_Si in 4H-SiC", "note": "It lies on the hexagonal site of Si.", "r²SCAN": 0.07}]}, {"quantity": "the classical barrier to capturing a hole, in eV, where the level is in the gap and the curves give one under 2.5", "methods_and_checks": ["DFT, in supercells of 120 to 224 sites, with the screened hybrid HSE06, r²SCAN with 1/ε∞ of exact exchange (DD-r²SCAN), the middle-range hybrid HISS and plain r²SCAN. Each has its own band edges and its own curves, along the line between the two charges' minima. A small v is a vacancy. These missed their lab check: half of 16 in HSE06 were 0.12 to 2.3 eV where the measured activation energy is under 0.09, so a high one doesn't show that the real capture is slow."], "members": [{"member": "Mn_Ge in germanium", "note": "HSE06's, DD-r²SCAN's, HISS's and r²SCAN's rest on an extended curve."}, {"member": "Mn_Si in SiGe, ordered as zinc blende (the real alloy is random)", "note": "Its own record has further notes. HSE06's, DD-r²SCAN's, HISS's and r²SCAN's rest on an extended curve."}, {"member": "Mn_Si in silicon", "note": "HSE06's and DD-r²SCAN's rest on an extended curve."}, {"member": "Mn_Si in 3C-SiC", "note": "HSE06's is over 2.5."}, {"member": "Mn_Si in 4H-SiC", "note": "It lies on the hexagonal site of Si. HSE06's is over 2.5."}]}]}